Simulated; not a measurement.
{"formula": "Zr3Ni2Si3", "space_group": "Cmcm", "property": "plasma frequency and Fermi velocity", "method": {"name": "r²SCAN", "program": "The DFT code and BoltzTraP2 26.3.1", "known_error": "In our tests on 28 metals, its plasma frequencies missed the measured ones by 13% in the median and were mostly too high, most of all in the magnets Fe and FeSn, at 1.7 and 2.6 times the measured."}, "notes": ["BoltzTraP2 interpolated the bands from 176 irreducible k-points. The sums over the Fermi surface are at 300 K, without spin–orbit coupling. The plasma frequency is Drude's, unscreened. All electrons are taken to have one mean free path λ, which isn't calculated. Correlations that make electrons heavier are left out."], "values": {"plasma_frequency_eV": 3.13, "rms_fermi_velocity_1e5_m_per_s": 3.68, "resistivity_times_mean_free_path_1e-16_ohm_m2": 19.2, "lowest_plasma_frequency_eV": 2.46, "highest_plasma_frequency_eV": 3.44, "resistivity_times_mean_free_path_along_best_axis_1e-16_ohm_m2": 15.7, "resistivity_times_mean_free_path_along_worst_axis_1e-16_ohm_m2": 29.2}, "structure": {"cell": {"a": 3.855, "b": 9.928, "c": 13.009}, "sites": [["Zr", "4c", 0, 0.1339, 0.25], ["Zr", "8f", 0, 0.4254, 0.117], ["Ni", "8f", 0, 0.2815, 0.5866], ["Si", "4c", 0, 0.8367, 0.25], ["Si", "8f", 0, 0.1119, 0.0407]], "relaxed_in": "r²SCAN", "starting_structure": "a calculated one from the Open Quantum Materials Database"}, "ground_state": {"method": "r²SCAN", "program": "dft", "energy_above_hull_meV_per_atom": 0, "magnetic_order": "none"}, "notes_on_the_results": {"notes": ["The plasma frequency is 3.44 eV along b, 3.39 along c and 2.46 along a, with a root mean square of 3.13. On their own k-mesh, these sums have 0.43 states per eV and atom at the Fermi level.", "The resistivity times λ is 15.7 × 10⁻¹⁶ Ω m² along b, 17.1 along c and 29.2 along a, with a harmonic mean of 19.2."]}, "run_times": {"this_property": ["r²SCAN single point with band energies, 3 runs (16 atoms, 225 k-points): from 11 s (bands at 60 k-points) to 33 s (bands at 320 k-points) on 16 vCPUs (AMD EPYC), summing to 60 s.", "BoltzTraP2, band interpolation and Boltzmann transport, 2 runs (16 atoms, 10 bands): 2 s (60 irreducible k-points) and 2 s (176 irreducible k-points) on 4 vCPUs (AMD EPYC).", "Together these used 16 vCPU-minutes."]}}